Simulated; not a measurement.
{"reaction": "[ScF₂(H₂O)₄]⁺ ⇌ [ScF₂(OH)(H₂O)₃] + H⁺", "what": "Loss of a proton from Sc(III) with 2 × fluoride, at a net charge of +1", "ligand": {"name": "fluoride", "as_a_neutral_molecule": "HF", "SMILES_without_its_movable_protons,_and_with_its_donors_numbered": "[F-:1]"}, "about": "An equilibrium in water at 25 °C and infinite dilution, of the sort that decides what wet etches, cleans and polishes dissolve and keep in solution. A complex here has one central atom, and is given in its lowest form found, with whatever number of bound waters that has. Ions and ligands are crossed to fill series, so many of these species would really precipitate, polymerise or react further, or form too slowly to be seen, and none of that is considered.", "series": ["Loss of a proton from M(III) with 2 × fluoride, at a net charge of +1", "Loss of a proton from Sc(III) with 2 × L, at a net charge of +1", "Loss of a proton from Sc(III) with n × fluoride, at a net charge of +3 − n", "Loss of a proton from Sc(III) with 2 × fluoride, at a net charge of q"], "method": {"solvent": "There are two models of the water, both inside a continuum. The fuller one gives each solute 12 explicit outer waters, beyond any that are bound to its centre. The other has no outer waters. The continuum has no hydrogen bonds, and hydrates small or highly charged ions too weakly, so without outer waters a reaction that neutralises charge is often too favourable by many powers of ten.", "structures": "The learned potential OrbMol-v2, with a cheap continuum and corrections from DFT, searched the number of bound waters, the donors, the protons' places, the shape and the conformation. The lowest forms were then relaxed in B3LYP-D4 by PySCF, in C-PCM water with SMD's radii, with def2-SVP on H to F, def2-TZVP on heavier atoms (less the main groups' f functions), and diffuse functions on N, chalcogens and halogens. They were ranked by their free energy in ωB97M-V, the main method, less 8 kJ/mol for each bound water, which is our estimate of its gain from outer waters. The lowest was given outer waters, as were any close second and any likely form with one or two more bound waters, which may last only among outer ones. The lowest of those was then taken, by that method and the potential's vibrations, or by DFT's own where those were in doubt. It's used in every method. The model with no outer waters uses the form from which that cluster was begun, which needn't be its own lowest. Except under its clusters, a species is described below as it is with no outer waters.", "outer_waters": "The learned potential searched about 250 arrangements of the outer waters on that form, and B3LYP-D4 relaxed the whole of the likeliest cluster in which the solute keeps its protons and ligands. Its vibrations are from one-sided differences of DFT's forces, less the potential's estimate of their anharmonic error. A solute X has the chemical potential of X(H₂O)₁₂, less that of (H₂O)₁₂ at a twelfth of the liquid's concentration. One minimum so stands for the liquid's many arrangements. Bound waters may come off as it relaxes, which leaves more than 12 outer ones, and those further ones are subtracted at water's own chemical potential. The solute's conformation isn't searched again among the waters, so it may keep an inner hydrogen bond that they would really open. A free ligand, or an ion with only water's ligands, usually has the mean of two or three independent searches. Any CCSD(T) value with outer waters is ωB97M-V's, plus what CCSD(T) changes in the reaction without them, in which each proton is for this counted as H₃O⁺ less H₂O. There is none if a species has another form among the waters.", "free_energies": "All methods share the terms for nuclear motion: a rigid rotor with B3LYP-D4's unscaled harmonic vibrations, from differences of its forces, with Grimme's free-rotor entropy for modes under about 100 cm⁻¹. Small imaginary wavenumbers, which waters' nearly free turns often give, count as real. The terms include the spin's multiplicity and the symmetry number, which for a complex and its clusters is that of its donors on the nearest ideal polyhedron, halved if it's chiral and its ligand isn't. A linear complex has the whole molecule's, if that is larger. Other forms, conformers and orbital degeneracy aren't counted. Solutes are at 1 mol/L, and water is the pure liquid.", "energies": "Final energies are single points by PySCF, in the def2-TZVPD basis with density fitting, in SMD's continuum of water at 25 °C, with SMD18's radii for Br and I and at least 2 Å for each metal. Elements past Kr have def2's scalar-relativistic core potentials, and there is no other relativity, no spin–orbit coupling and no counterpoise correction. The second continuum is C-PCM, with 1.2 times the van der Waals radii (1.32 Å for H, and at least 2.4 Å for metals) and no surface tensions. The values in a vacuum are on the same structures. There most ions with two or more negative charges don't bind their last electrons, which only the basis holds in. CCSD(T) is a composite estimate of its basis limit in a vacuum, with ωB97M-V's solvation energy added: Hartree–Fock in quadruple zeta, MP2's correlation extrapolated from triple and quadruple zeta (both by PySCF), and Psi4's DLPNO-CCSD(T) less its local MP2 in triple zeta, with its normal cut-offs, but for a tight one on pairs and looser ones on triples. The bases are jun-cc-pV(n+d)Z for H, B to F and Al to Cl, cc-pwCVnZ for the d block, and aug-cc-pwCVnZ less its highest diffuse shell for the heavier p block, with core potentials from Cu on. The d block's outer cores and the heavier p block's d shells are correlated, and other cores are frozen. On 14 small reactions of ours, the local approximation was 0.014 eV (0.6% of their mean size) from canonical CCSD(T) on average, and at most 0.04 eV (3%), and bound every complex a little too weakly.", "water": "With outer waters, a water molecule's chemical potential is the step from (H₂O)₁₂ to (H₂O)₁₃, by the means of about 16 searches of each. Without them, it's that of one molecule in the continuum, at 55.34 mol/L.", "protons": "With outer waters, the proton's chemical potential is calculated, as the step from (H₂O)₁₂ to H⁺(H₂O)₁₂. Without them it isn't calculated: its hydration free energy is −1112.5 kJ/mol, which Tissandier and colleagues derived from measurements (as given by Kelly, Cramer and Truhlar, J. Phys. Chem. B 111, 408).", "properties": "Charges, spins and Wiberg's bond orders are of ωB97M-V's orbitals in SMD, in intrinsic atomic orbitals that are built on the free atoms' Hartree–Fock orbitals. The frontier levels are that calculation's too, where the lowest empty one is often a diffuse state, and the dipole is about the centre of mass.", "tests": "Of 464 species that were searched again with twice the starts, 13 came out over 14 kJ/mol lower with outer waters, which is 2.5 powers of ten in a constant, and 13 as much higher. The largest fall was 25 kJ/mol. Of 925 searches of outer waters on ions that had several, 1 ended over 25 kJ/mol above their middle one, or the lower of two. Such a stray is left out, but wouldn't be noticed in a complex with a ligand, which nearly always has only one. In 189 reactions with no outer waters, ωB97M-V/def2-QZVPPD was 2.9 kJ/mol from the main method on average (4.2% of their free energies' mean size). In 189 reactions with no outer waters, ωB97M-V by Psi4 was 0.9 kJ/mol from the main method on average (1.3% of their free energies' mean size).", "runs": "The runs below include those on rival forms, whose warnings needn't apply to the forms that are used."}, "results": [{"model": "with 12 outer waters", "equation": "[ScF₂(H₂O)₄]⁺ ⇌ [ScF₂(OH)(H₂O)₃] + H⁺", "known_error": "Against 183 pKa values of complexes and oxoacids that were measured, or follow from measured constants, ωB97M-V's values with 12 outer waters were 1.6 powers of ten off on average (26% of their mean size), with a mean error of −0.3. The other methods' average misses were: PBE0-D3(BJ) 2.2, r²SCAN-D4 2.6, CCSD(T) 2.1 (on 81). Between like-charged cases that differ only in the ion or the ligand, the 1548 changes were off by 55% of their measured mean size, and 90% of the 1221 of a power of ten or more had the right sign. Within one oxidation state, the 563 changes were off by 80% of their measured mean size, and 85% of the 362 of a power of ten or more had the right sign. The check of ωB97M-V, whose marks were 2 powers of ten, 50% and 85%, was missed. For the 50 with this case's charges, the mean error was −0.1, with a standard deviation of 2.5. For the 4 with this ion, the mean error was −0.2. Too few have this ligand to give an error for those.", "scatter": "Independent searches of one solute's outer waters scatter by about 6 kJ/mol, which here is a standard deviation of about 1.4 in the value.", "pKa": {"ωB97M-V": 11.0, "PBE0-D3(BJ)": 10.1, "r²SCAN-D4": 8.9, "CCSD(T)": 11.7}, "agreement": "The 4 methods agree in sign, and span 2.8, or 25% of ωB97M-V's value. They share the structures and the model of the water, whose errors aren't in that spread."}, {"model": "with no outer waters", "equation": "[ScF₂(H₂O)₄]⁺ ⇌ [ScF₂(OH)(H₂O)₃] + H⁺", "known_error": "Against 184 pKa values of complexes and oxoacids that were measured, or follow from measured constants, ωB97M-V's values with no outer waters were 3.7 powers of ten off on average (61% of their mean size), with a mean error of −1.6. The other methods' average misses were: PBE0-D3(BJ) 3.7, r²SCAN-D4 3.6, LC-ωPBE-D3(BJ) 3.8, CCSD(T) 4.3 (on 98). Between like-charged cases that differ only in the ion or the ligand, the 1583 changes were off by 91% of their measured mean size, and 87% of the 1256 of a power of ten or more had the right sign. Within one oxidation state, the 564 changes were off by 118% of their measured mean size, and 85% of the 363 of a power of ten or more had the right sign. The check of ωB97M-V, whose marks were 2 powers of ten, 50% and 85%, was missed. For the 50 with this case's charges, the mean error was −2.6, with a standard deviation of 3.1. For the 4 with this ion, the mean error was −1.9. Too few have this ligand to give an error for those.", "pKa": {"ωB97M-V": 4.4, "PBE0-D3(BJ)": 6.9, "r²SCAN-D4": 5.5, "LC-ωPBE-D3(BJ)": 7.3, "CCSD(T)": 6.7}, "agreement": "The 5 methods agree in sign, and span 2.9, or 66% of ωB97M-V's value. They share the structures and the model of the water, whose errors aren't in that spread.", "in_another_continuum": {"ωB97M-V in C-PCM": 2.5}}], "free_energy's_parts_kJ_per_mol": {"ωB97M-V energy in a vacuum": 1014.2, "ωB97M-V SMD solvation": 176.1, "the protons' cited hydration": -1112.5, "B3LYP-D4 nuclear motion, with spin and symmetry": -52.7, "total with no outer waters": 25.1, "ωB97M-V change to the model with outer waters": 37.8, "total with 12 outer waters": 62.8}, "species": [{"species": "[ScF₂(H₂O)₄]⁺", "spin": "singlet", "coordination_number": 6, "shape": "octahedral", "opposite_each_other": ["F and H₂O", "F and H₂O", "H₂O and H₂O"], "bonds_to_the_centre": [{"donor": "F", "B3LYP-D4_lengths_Å": [1.913, 1.914], "ωB97M-V_bond_orders": [0.68, 0.67]}, {"donor": "H₂O", "B3LYP-D4_lengths_Å": [2.187, 2.189, 2.218, 2.24], "ωB97M-V_bond_orders": [0.34, 0.34, 0.3, 0.28]}], "ωB97M-V_charges_e": {"Sc": 1.5, "F, on average": -0.61, "H₂O, on average": 0.18}, "most_positive_proton": {"on": "O", "ωB97M-V_charge_e": 0.444, "B3LYP-D4_bond_length_Å": 0.971}, "ωB97M-V_levels_eV": {"highest filled": -12.499, "lowest empty": 0.419}, "ωB97M-V_dipole_D": 16.71, "ωB97M-V_SMD_solvation_energy_kJ_per_mol": -427.5, "CCSD_T1_diagnostic": 0.0148, "B3LYP-D4_zero_point_energy_kJ_per_mol": 261.1, "symmetry_number": 2, "searched": {"relaxations by the learned potential": 264, "constitutions ranked by DFT": 17, "forms that DFT began to relax": 6}, "other_forms": [{"form": "[ScF₂(H₂O)₅]⁺", "spin": "singlet", "shape": "pentagonal bipyramidal", "donors": {"F": 2, "H₂O": 5}, "free_energy_above_it_with_no_outer_waters_kJ_per_mol": {"ωB97M-V": 18.1, "PBE0-D3(BJ)": 23.8, "r²SCAN-D4": 14.8, "LC-ωPBE-D3(BJ)": 26.1}}, {"form": "[ScF₂(H₂O)₆]⁺", "spin": "singlet", "shape": "dodecahedral", "donors": {"F": 2, "H₂O": 6}, "free_energy_above_it_with_no_outer_waters_kJ_per_mol": {"ωB97M-V": 31.0, "PBE0-D3(BJ)": 42.8, "r²SCAN-D4": 26.6, "LC-ωPBE-D3(BJ)": 47.0}}], "B3LYP-D4_harmonic_wavenumbers_cm⁻¹": "42 73 84 101 114 125 130 132 137 143 150 151 164 234 263 273 281 310 318 366 383 457 496 501 515 552 559 1564 1568 1570 1571 3744 3748 3752 3765 3819 3824 3827 3848", "B3LYP-D4_atoms_Å": "Sc 0.000 0.000 0.000; F -0.523 -1.825 0.244; F 1.789 -0.030 0.677; O 0.757 -0.231 -2.038; O -0.802 0.673 1.923; O -2.021 0.247 -0.880; O 0.079 2.193 -0.450; H 1.637 0.096 -2.289; H 0.180 -0.090 -2.806; H -1.741 0.908 2.005; H -0.312 1.300 2.481; H -2.393 1.052 -1.272; H -2.663 -0.466 -1.022; H -0.540 2.802 -0.015; H 0.148 2.492 -1.371", "forms_compared_with_outer_waters": {"about": "Each is from its own search, and as DFT left it. Their free energies are by ωB97M-V and the learned potential's vibrations, and are unsure by about 10 kJ/mol. ", "forms": [{"form": "[ScF₂(H₂O)₄]⁺", "spin": "singlet", "shape": "octahedral", "donors": {"F": 2, "H₂O": 4}, "free_energy_kJ_per_mol": 0}, {"form": "[ScF₂(H₂O)₆]⁺", "spin": "singlet", "shape": "dodecahedral", "donors": {"F": 2, "H₂O": 6}, "free_energy_kJ_per_mol": 36}]}, "its_clusters_with_outer_waters": [{"hydrogen_bonds_given_to_the_outer_waters": 8, "hydrogen_bonds_taken_from_them": 4, "ωB97M-V_charge_on_them_e": 0.49, "B3LYP-D4_bonds_to_the_centre_Å": {"F": [1.959, 1.976], "H₂O": [2.145, 2.152, 2.174, 2.236]}, "ωB97M-V_chemical_potential_less_that_with_no_outer_waters_kJ_per_mol": -36.4}], "the_first_cluster's_B3LYP-D4_atoms_Å": "Sc 0.000 0.000 0.000; F -0.817 -1.772 0.179; F 1.757 -0.396 0.814; O 0.757 -0.547 -1.932; O -0.811 0.692 1.870; O -1.912 0.641 -0.966; O 0.566 2.060 -0.400; H 1.554 -0.112 -2.341; H 0.100 -0.727 -2.661; H -1.576 1.318 1.767; H -0.255 1.020 2.628; H -1.783 1.156 -1.809; H -2.459 -0.138 -1.221; H 0.131 2.824 0.063; H 0.764 2.362 -1.322; O 2.885 0.134 3.206; H 2.538 -0.101 2.316; H 3.700 0.631 3.036; O -2.780 2.379 1.125; H -2.710 1.874 0.289; H -2.139 3.118 1.012; O 3.955 0.772 -0.357; H 3.997 1.679 -0.018; H 3.184 0.369 0.097; O -1.152 -0.941 -3.785; H -1.814 -1.343 -3.183; H -1.384 0.012 -3.804; O -0.632 4.105 0.880; H -0.623 4.966 0.436; H -0.167 4.235 1.751; O 1.095 2.712 -2.979; H 1.841 2.066 -3.088; H 1.442 3.585 -3.213; O 4.556 -0.368 -4.773; H 4.085 -0.961 -5.379; H 4.969 0.292 -5.352; O -2.765 -1.872 -1.657; H -2.128 -2.107 -0.945; H -3.576 -2.372 -1.480; O 2.900 0.742 -2.876; H 3.499 0.351 -3.556; H 3.404 0.788 -2.025; O 0.727 1.593 3.878; H 1.579 1.098 3.730; H 0.427 1.349 4.767; O 0.601 4.266 3.273; H 1.498 4.631 3.224; H 0.719 3.320 3.533; O -1.454 1.811 -3.345; H -2.042 2.483 -3.722; H -0.551 2.212 -3.317"}, {"species": "[ScF₂(OH)(H₂O)₃]", "spin": "singlet", "coordination_number": 6, "shape": "distorted octahedral", "opposite_each_other": ["F and H₂O", "F and H₂O", "H₂O and OH"], "bonds_to_the_centre": [{"donor": "F", "B3LYP-D4_lengths_Å": [1.944, 1.948], "ωB97M-V_bond_orders": [0.62, 0.61]}, {"donor": "OH", "B3LYP-D4_lengths_Å": [1.981], "ωB97M-V_bond_orders": [0.73]}, {"donor": "H₂O", "B3LYP-D4_lengths_Å": [2.275, 2.276, 2.3], "ωB97M-V_bond_orders": [0.26, 0.26, 0.25]}], "ωB97M-V_charges_e": {"Sc": 1.41, "F, on average": -0.64, "H₂O, on average": 0.15, "OH": -0.57}, "most_positive_proton": {"on": "O", "ωB97M-V_charge_e": 0.435, "B3LYP-D4_bond_length_Å": 0.971}, "ωB97M-V_levels_eV": {"highest filled": -10.574, "lowest empty": 0.529}, "ωB97M-V_dipole_D": 18.69, "ωB97M-V_SMD_solvation_energy_kJ_per_mol": -251.4, "CCSD_T1_diagnostic": 0.0154, "B3LYP-D4_zero_point_energy_kJ_per_mol": 227.4, "symmetry_number": 1, "searched": {"relaxations by the learned potential": 264, "constitutions ranked by DFT": 16, "forms that DFT began to relax": 6}, "B3LYP-D4_harmonic_wavenumbers_cm⁻¹": "29i 81 84 90 119 125 141 145 154 155 164 167 182 250 259 270 286 290 336 386 456 470 480 508 516 543 1564 1574 1577 3758 3759 3760 3832 3834 3835 3836", "B3LYP-D4_atoms_Å": "Sc 0.000 0.000 0.000; F 1.144 -1.509 0.455; F 0.381 0.169 -1.898; O 1.784 1.418 0.313; O -1.774 -0.872 -0.134; O -1.080 2.003 0.019; O -0.170 0.279 2.252; H 1.871 1.881 1.162; H 1.975 2.083 -0.367; H -2.221 -1.275 0.623; H -1.996 2.024 0.339; H -0.646 2.782 0.402; H 0.546 -0.043 2.821; H -0.430 1.142 2.613", "forms_compared_with_outer_waters": {"about": "Each is from its own search, and as DFT left it. Their free energies are by ωB97M-V and the learned potential's vibrations, and are unsure by about 10 kJ/mol. ", "forms": [{"form": "[ScF₂(OH)(H₂O)₃]", "spin": "singlet", "shape": "octahedral", "donors": {"F": 2, "H₂O": 3, "OH": 1}, "free_energy_kJ_per_mol": 0}, {"form": "[ScF₂(OH)(H₂O)₄]", "spin": "singlet", "shape": "capped octahedral", "donors": {"F": 2, "H₂O": 4, "OH": 1}, "free_energy_kJ_per_mol": 11}]}, "its_clusters_with_outer_waters": [{"hydrogen_bonds_given_to_the_outer_waters": 7, "hydrogen_bonds_taken_from_them": 6, "ωB97M-V_charge_on_them_e": 0.11, "B3LYP-D4_bonds_to_the_centre_Å": {"F": [1.937, 1.975], "OH": [2.019], "H₂O": [2.235, 2.275, 2.308]}, "ωB97M-V_chemical_potential_less_that_with_no_outer_waters_kJ_per_mol": -5.7}], "the_first_cluster's_B3LYP-D4_atoms_Å": "Sc 0.000 0.000 0.000; F 0.983 -1.631 -0.356; F -0.067 0.552 -1.895; O 1.813 1.351 0.252; O -1.893 -0.675 0.185; O -0.980 1.956 0.734; O 0.437 -0.457 2.144; H 1.735 1.841 1.102; H 1.936 2.065 -0.440; H -2.045 -1.642 0.199; H -1.717 1.705 1.344; H -0.353 2.480 1.287; H 1.379 -0.666 2.404; H 0.071 0.131 2.851; O -3.773 0.783 -1.133; H -3.335 1.646 -1.285; H -3.077 0.223 -0.690; O -5.268 1.363 1.088; H -4.802 1.183 0.229; H -5.480 2.308 1.065; O -2.347 3.274 -1.262; H -2.803 4.064 -0.935; H -1.833 2.927 -0.494; O 0.957 2.815 2.471; H 1.154 3.711 2.780; H 0.453 2.373 3.189; O -2.853 0.683 2.288; H -3.751 0.986 2.021; H -2.580 0.034 1.578; O -0.754 1.208 3.943; H -0.852 0.913 4.860; H -1.632 1.079 3.508; O 2.943 -1.136 2.785; H 3.473 -0.808 2.015; H 3.284 -0.655 3.553; O 2.142 3.289 -1.557; H 2.189 4.154 -1.123; H 1.301 3.304 -2.085; O -0.677 -2.960 2.737; H -0.316 -2.065 2.540; H -1.204 -2.845 3.542; O -0.158 2.966 -2.973; H -0.934 3.303 -2.476; H -0.129 2.020 -2.691; O -2.161 -3.505 0.486; H -1.674 -3.388 1.339; H -3.058 -3.764 0.743; O 4.090 -0.200 0.495; H 4.861 0.379 0.589; H 3.329 0.407 0.333"}], "run_times": ["a search by a learned potential (OrbMol-v2, with a cheap continuum), with single points by B3LYP-D4 in C-PCM water in PySCF, 3 runs (3 to 21 atoms): 18 to 247 s each on 8 vCPUs (AMD EPYC).", "relaxation of the likeliest forms by B3LYP-D4 in C-PCM water, in PySCF, 2 runs (17 to 21 atoms): 289 to 532 s each on 8 vCPUs (AMD EPYC).", "a search by a learned potential (OrbMol-v2, with a cheap continuum), with single points and forces by B3LYP-D4 in C-PCM water in PySCF, 2 runs (20 to 21 atoms): 193 to 272 s each on 8 vCPUs (AMD EPYC, Intel Xeon).", "relaxation of the likeliest forms by B3LYP-D4 in C-PCM water, in PySCF (3 atoms): 17 s on 4 vCPUs (AMD EPYC).", "vibrations by B3LYP-D4 in C-PCM water, in PySCF (3 atoms): 5 s on 4 vCPUs (AMD EPYC).", "def2-TZVPD single points in PySCF, in four functionals in SMD water, and in ωB97M-V also in C-PCM and a vacuum, 8 runs (3 to 21 atoms): 11 to 577 s each on 4 vCPUs (AMD EPYC, Intel Xeon).", "vibrations by B3LYP-D4 in C-PCM water, in PySCF, 4 runs (14 to 21 atoms): 106 to 400 s each on 16 vCPUs (AMD EPYC, Intel Xeon).", "a search of outer waters by a learned potential (OrbMol-v2, with a cheap continuum), 4 runs (50 to 57 atoms): 595 to 1,092 s each on 32 vCPUs (AMD EPYC, Intel Xeon).", "relaxation with outer waters by B3LYP-D4 in C-PCM water, in PySCF, 4 runs (50 to 57 atoms): 491 to 994 s each on 16 vCPUs (AMD EPYC, Intel Xeon).", "def2-TZVPD single points in PySCF, in three functionals in SMD water, 2 runs (50 to 51 atoms): 794 to 1,161 s each on 16 vCPUs (AMD EPYC, Intel Xeon).", "def2-TZVPD single points in PySCF, in three functionals in SMD water, 2 runs (56 to 57 atoms): 765 to 807 s each on 32 vCPUs (AMD EPYC, Intel Xeon).", "vibrations with outer waters by B3LYP-D4 in C-PCM water, in PySCF, 4 runs (50 to 51 atoms): 1,320 to 1,972 s each on 32 vCPUs (AMD EPYC, Intel Xeon).", "a search for forms with more bound waters by a learned potential (OrbMol-v2, with a cheap continuum), with single points by B3LYP-D4 in C-PCM water in PySCF (20 atoms): 86 s on 8 vCPUs (AMD EPYC)."]}